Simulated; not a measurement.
{"material": "amorphous SiO₂/largely crystalline HfO₂ with an oxide layer of 75% Y and 25% Rb", "family": "dipole layers between amorphous silica and largely crystalline hafnia", "design": {"dopant": "Y", "codopant": "Rb", "share": 25}, "added_cations_1e14_per_cm2": {"Rb": 1.81, "Y": 5.44}, "method": "Learned potentials made this structure. NEP89 quenched the two films, and PET-MAD relaxed them, and then, with every mass set to 25 u, melted the middle of the stack at 5000 K, held it at 3200 K for 4.5 ps, cooled it to 1400 K in 9 ps and then to 100 K, and relaxed it. r²SCAN at 500 eV (PAW, Γ point, dipole correction) then relaxed it for up to 12 steps, towards 0.12 eV/Å. Atoms tagged 0 stayed where the potentials put them, and those tagged 2 moved as one body. The undoped stacks' and crystalline oxides' values were calculated beforehand in the DFT code, with the same PAW files. A threshold shift is the vacuum step of a blank, which is the same stack with a layer of HfO₂, less this stack's.", "check_against_measurements": "This method missed its check: for six elements, differences between mean shifts were 0.32 V off, where 0.25 was allowed and predicting no change gives 0.44. That supports a large change's direction, and not its size. The other quantities are unchecked. No measured shift was compared for Rb. Measured with Y alone, in other stacks: −0.14 V for 0.1 nm of its oxide, and −0.22 V for 0.7 nm (Zheng et al., IEEE Transactions on Electron Devices, 2022).", "limits": "There is no silicon channel, gate metal or fixed charge, and the layer was put at the interface by hand. The potentials have no explicit long-range electrostatics. PET-MAD's energies favour large dipoles more than r²SCAN's do, so it probably exaggerates differences between layers. The slab's free faces can set its gap. The melt's height is fixed by an assumed volume for each oxide, which the added thickness mostly repeats.", "note": "This is one small glass. Its step scatters from glass to glass by 0.6 to 1.2 V, depending on the layer, so only the mean of many is a prediction. A state's shares are as the DFT code divides it among the atoms, and another division would give other shares.", "zero_of_the_shifts": "The blank only adds HfO₂ to HfO₂, which should shift nothing, yet its vacuum step lies 0.26 ± 0.05 V from that of the stack with no layer, for an unknown cause. So the zero of these shifts is unsure by about that much, and those from the blank were mostly more negative than the measured ones.", "threshold_shift_of_all_cells_V": {"mean": -1.014, "standard_error": 0.09, "cells": 125, "mean_from_the_stack_with_no_layer": -0.749}, "r2SCAN": {"vacuum_step_hafnia_less_silica_eV": -0.687, "slab_gap_eV": 4.019, "highest_filled_state_shares": {"O": 0.94, "Si": 0.0, "Hf": 0.03, "Y": 0.02, "Rb": 0.01}, "lowest_empty_state_shares": {"O": 0.41, "Si": 0.01, "Hf": 0.57, "Y": 0.01, "Rb": 0.01}, "threshold_shift_V": -0.081, "largest_force_left_eV_per_angstrom": 0.105, "dopants": {"Rb": {"effective_coordination_number": 4.93, "oxygen_bond_angstrom": 2.868, "share_of_its_oxygens_on_Si": 0.55, "share_of_its_oxygens_on_Hf": 0.64}, "Y": {"effective_coordination_number": 5.73, "oxygen_bond_angstrom": 2.269, "share_of_its_oxygens_on_Si": 0.5, "share_of_its_oxygens_on_Hf": 0.62}}, "Si_O_Si_bridges": 42, "oxygens_on_one_Si": 12, "O_O_bonds": 0}, "structure_from_the_learned_potentials": {"cell_angstrom": [10.5, 10.5, 29.0], "elements": "O Si Si O O Si Si O O Si O O O O O O Si Si O O O O O Si O O O O O Si O O Si Si Si O O O O O Si O Si O O Si O Si O O O O O O Si Si Si O Si O Si O O O O O Si Si Si O O O O O Hf O O O O O Hf O Hf O Hf O O O O Hf O O O O O Hf O Hf Hf O Hf O O Hf Hf O O O O Hf O O Hf O O Hf Hf O Hf Hf O Hf Hf O O O Hf O O O O Hf O Hf O O Hf Hf O O O O O O Y O Y Y Y O O Rb O O O Rb O O O O Y Y", "tags": "100010010110110111110011000011111010011100101100100110011100101100100111222212212121221211222221122221211212112212211212111111212112211222111111111111111111111111", "positions_angstrom": [[0.176, 4.698, 12.201], [0.858, 0.258, 6.417], [0.683, 7.931, 6.069], [0.767, 7.976, 7.699], [6.992, 1.65, 12.915], [5.648, 7.048, 6.324], [1.409, 3.101, 6.482], [5.069, 5.374, 11.758], [6.904, 7.275, 5.271], [3.588, 0.722, 11.256], [9.181, 7.044, 14.616], [8.52, 2.298, 7.944], [4.416, 1.89, 12.084], [4.696, 10.005, 11.115], [2.857, 6.079, 7.789], [2.411, 0.091, 12.127], [3.658, 4.96, 11.054], [5.396, 1.777, 13.393], [9.117, 6.466, 11.149], [2.197, 8.448, 9.488], [10.346, 3.455, 6.224], [1.143, 9.414, 5.535], [1.296, 2.877, 10.685], [9.686, 6.914, 9.652], [4.306, 6.373, 5.668], [8.108, 4.556, 6.723], [7.948, 8.412, 7.356], [8.141, 2.042, 5.471], [7.371, 9.95, 11.688], [8.042, 2.917, 9.409], [1.194, 2.556, 13.37], [0.656, 6.204, 9.452], [5.331, 6.72, 12.658], [8.178, 8.204, 5.735], [6.085, 9.264, 10.904], [1.36, 10.481, 7.94], [1.685, 6.778, 5.541], [3.149, 1.306, 9.791], [6.447, 9.27, 9.358], [1.409, 7.959, 14.682], [8.206, 0.493, 6.025], [6.148, 6.028, 7.472], [7.938, 1.02, 11.748], [6.993, 0.261, 7.12], [2.729, 4.424, 12.288], [10.31, 8.174, 14.913], [1.627, 2.932, 8.069], [8.802, 3.104, 6.548], [10.017, 8.604, 9.631], [5.395, 8.51, 7.053], [6.852, 3.969, 8.974], [9.058, 3.845, 10.283], [3.12, 6.321, 10.383], [9.749, 0.4, 6.539], [2.838, 5.842, 6.195], [2.408, 2.749, 9.517], [9.178, 4.838, 11.616], [6.397, 6.549, 13.877], [6.639, 9.308, 7.788], [1.596, 1.596, 5.849], [1.327, 3.58, 12.156], [2.412, 4.269, 5.909], [6.166, 7.818, 11.655], [7.555, 1.668, 10.307], [9.667, 7.594, 5.546], [8.064, 9.692, 5.03], [2.179, 6.791, 9.163], [0.899, 9.18, 8.79], [7.376, 5.182, 8.04], [8.527, 6.201, 8.709], [9.454, 1.053, 12.158], [3.573, 3.861, 9.84], [4.527, 6.563, 22.158], [4.197, 8.312, 23.969], [3.048, 10.063, 23.544], [7.006, 4.813, 23.923], [8.275, 2.805, 18.191], [9.45, 8.316, 23.967], [7.048, 10.066, 21.964], [3.059, 1.27, 20.235], [0.385, 1.313, 22.437], [0.181, 6.336, 18.416], [5.641, 4.812, 22.445], [8.371, 1.272, 20.227], [3.051, 3.062, 23.541], [1.754, 4.818, 23.92], [5.154, 1.454, 16.772], [7.054, 6.557, 21.962], [5.923, 9.893, 18.153], [7.2, 9.985, 19.782], [4.524, 3.063, 22.15], [4.523, 10.066, 22.159], [9.776, 6.566, 22.154], [1.752, 1.313, 23.91], [9.449, 4.818, 23.97], [1.996, 10.078, 19.908], [5.874, 6.629, 17.991], [8.304, 6.563, 23.547], [5.64, 1.315, 22.448], [9.447, 1.309, 23.965], [8.303, 3.064, 23.552], [4.067, 8.972, 15.946], [1.799, 3.067, 21.957], [0.063, 0.937, 13.899], [4.413, 1.358, 18.62], [7.055, 3.063, 21.965], [0.484, 8.312, 20.202], [9.775, 3.067, 22.161], [8.298, 8.265, 20.007], [9.662, 1.31, 18.711], [9.769, 10.063, 22.148], [7.008, 8.313, 23.915], [9.406, 4.727, 17.982], [1.799, 10.06, 21.956], [1.804, 6.562, 21.957], [7.261, 3.123, 19.925], [9.696, 8.303, 18.521], [4.194, 1.317, 23.969], [7.049, 6.535, 19.682], [3.051, 6.562, 23.545], [5.981, 4.732, 20.27], [1.843, 2.966, 19.751], [1.729, 6.746, 19.687], [8.453, 4.865, 19.738], [3.027, 8.342, 20.188], [4.965, 0.36, 14.131], [0.39, 4.817, 22.442], [0.627, 10.151, 18.346], [1.756, 8.315, 23.914], [10.229, 8.513, 16.508], [8.359, 6.804, 17.972], [8.303, 10.062, 23.546], [7.005, 1.317, 23.924], [5.626, 10.15, 16.031], [5.852, 8.263, 20.3], [4.196, 4.809, 23.964], [0.389, 8.316, 22.439], [5.637, 8.314, 22.445], [7.037, 8.898, 15.29], [5.861, 1.486, 20.063], [1.329, 4.826, 20.272], [0.535, 1.349, 20.277], [9.305, 1.866, 14.991], [0.321, 3.111, 18.295], [7.897, 8.263, 13.332], [5.538, 3.033, 14.361], [3.075, 9.312, 13.737], [7.797, 3.38, 14.548], [4.457, 8.211, 18.523], [8.59, 10.11, 18.267], [3.996, 7.439, 13.142], [2.921, 2.568, 15.615], [8.142, 4.451, 12.742], [1.629, 0.162, 15.014], [9.79, 9.406, 13.932], [2.968, 5.838, 15.19], [3.251, 10.214, 18.232], [8.334, 4.762, 16.25], [2.56, 7.266, 17.887], [3.314, 3.021, 18.4], [1.881, 9.243, 16.691], [7.249, 6.726, 16.116]]}, "structure_after_r2SCAN": {"cell_angstrom": [10.5, 10.5, 29.0], "elements": "O Si Si O O Si Si O O Si O O O O O O Si Si O O O O O Si O O O O O Si O O Si Si Si O O O O O Si O Si O O Si O Si O O O O O O Si Si Si O Si O Si O O O O O Si Si Si O O O O O Hf O O O O O Hf O Hf O Hf O O O O Hf O O O O O Hf O Hf Hf O Hf O O Hf Hf O O O O Hf O O Hf O O Hf Hf O Hf Hf O Hf Hf O O O Hf O O O O Hf O Hf O O Hf Hf O O O O O O Y O Y Y Y O O Rb O O O Rb O O O O Y Y", "tags": "100010010110110111110011000011111010011100101100100110011100101100100111222212212121221211222221122221211212112212211212111111212112211222111111111111111111111111", "positions_angstrom": [[0.209, 4.72, 12.112], [0.858, 0.258, 6.417], [0.683, 7.931, 6.069], [0.767, 7.976, 7.699], [6.983, 1.604, 12.842], [5.648, 7.048, 6.324], [1.409, 3.101, 6.482], [5.09, 5.303, 11.638], [6.904, 7.275, 5.271], [3.561, 0.686, 11.174], [9.175, 6.938, 14.421], [8.52, 2.298, 7.944], [4.419, 1.859, 11.955], [4.629, 9.923, 11.08], [2.857, 6.079, 7.789], [2.356, 0.093, 12.028], [3.648, 4.902, 11.007], [5.376, 1.74, 13.275], [9.093, 6.458, 11.134], [2.19, 8.432, 9.487], [10.346, 3.455, 6.224], [1.143, 9.414, 5.535], [1.314, 2.836, 10.646], [9.673, 6.918, 9.641], [4.306, 6.373, 5.668], [8.108, 4.556, 6.723], [7.948, 8.412, 7.356], [8.141, 2.042, 5.471], [7.324, 9.911, 11.641], [8.035, 2.913, 9.398], [1.1, 2.528, 13.296], [0.632, 6.198, 9.431], [5.323, 6.642, 12.545], [8.178, 8.204, 5.735], [6.038, 9.227, 10.872], [1.36, 10.481, 7.94], [1.685, 6.778, 5.541], [3.156, 1.267, 9.702], [6.43, 9.271, 9.342], [1.403, 7.857, 14.529], [8.206, 0.493, 6.025], [6.148, 6.028, 7.472], [7.912, 0.97, 11.671], [6.993, 0.261, 7.12], [2.751, 4.342, 12.252], [10.3, 8.063, 14.722], [1.627, 2.932, 8.069], [8.802, 3.104, 6.548], [10.013, 8.61, 9.625], [5.395, 8.51, 7.053], [6.852, 3.969, 8.974], [9.074, 3.83, 10.246], [3.075, 6.269, 10.377], [9.749, 0.4, 6.539], [2.838, 5.842, 6.195], [2.424, 2.716, 9.482], [9.192, 4.821, 11.578], [6.402, 6.451, 13.737], [6.639, 9.308, 7.788], [1.596, 1.596, 5.849], [1.317, 3.558, 12.104], [2.412, 4.269, 5.909], [6.138, 7.752, 11.544], [7.515, 1.652, 10.256], [9.667, 7.594, 5.546], [8.064, 9.692, 5.03], [2.16, 6.774, 9.157], [0.899, 9.18, 8.79], [7.376, 5.182, 8.04], [8.517, 6.209, 8.698], [9.443, 0.986, 12.017], [3.587, 3.826, 9.78], [4.359, 6.516, 21.919], [4.029, 8.265, 23.73], [2.88, 10.016, 23.304], [6.838, 4.766, 23.684], [8.146, 2.776, 17.968], [9.282, 8.268, 23.727], [6.88, 10.019, 21.724], [2.93, 1.226, 20.016], [0.216, 1.266, 22.197], [0.07, 6.294, 18.224], [5.473, 4.765, 22.205], [8.235, 1.235, 19.99], [2.883, 3.015, 23.301], [1.585, 4.771, 23.68], [5.081, 1.39, 16.575], [6.886, 6.51, 21.722], [5.824, 9.822, 17.938], [7.081, 9.937, 19.563], [4.356, 3.016, 21.911], [4.355, 10.018, 21.919], [9.608, 6.519, 21.914], [1.584, 1.266, 23.67], [9.281, 4.771, 23.73], [1.869, 10.029, 19.685], [5.755, 6.577, 17.742], [8.136, 6.516, 23.307], [5.471, 1.268, 22.209], [9.279, 1.262, 23.725], [8.135, 3.017, 23.312], [4.013, 8.903, 15.765], [1.631, 3.02, 21.718], [0.026, 0.853, 13.772], [4.277, 1.318, 18.398], [6.886, 3.016, 21.726], [0.365, 8.268, 19.977], [9.607, 3.02, 21.922], [8.178, 8.232, 19.796], [9.524, 1.266, 18.472], [9.601, 10.016, 21.909], [6.84, 8.266, 23.676], [9.314, 4.687, 17.819], [1.631, 10.013, 21.717], [1.635, 6.515, 21.717], [7.116, 3.085, 19.695], [9.58, 8.264, 18.314], [4.025, 1.27, 23.73], [6.919, 6.489, 19.464], [2.883, 6.515, 23.305], [5.831, 4.695, 20.022], [1.71, 2.916, 19.52], [1.62, 6.696, 19.474], [8.327, 4.812, 19.559], [2.908, 8.3, 19.974], [4.927, 0.315, 13.97], [0.222, 4.77, 22.203], [0.504, 10.092, 18.125], [1.588, 8.268, 23.674], [10.162, 8.428, 16.305], [8.25, 6.746, 17.8], [8.134, 10.015, 23.306], [6.837, 1.27, 23.685], [5.577, 10.078, 15.85], [5.723, 8.204, 20.067], [4.028, 4.762, 23.724], [0.22, 8.269, 22.199], [5.469, 8.267, 22.205], [6.994, 8.829, 15.097], [5.719, 1.44, 19.833], [1.208, 4.773, 20.032], [0.396, 1.304, 20.032], [9.261, 1.74, 14.894], [0.202, 3.068, 18.067], [7.91, 8.161, 13.171], [5.506, 3.005, 14.231], [3.03, 9.221, 13.579], [7.766, 3.291, 14.47], [4.346, 8.168, 18.306], [8.469, 10.064, 18.041], [3.995, 7.351, 13.04], [2.892, 2.562, 15.384], [8.164, 4.38, 12.685], [1.604, 0.098, 14.843], [9.797, 9.304, 13.741], [3.199, 5.876, 15.296], [3.14, 10.166, 18.021], [8.274, 4.727, 16.081], [2.452, 7.216, 17.678], [3.19, 2.981, 18.173], [1.795, 9.184, 16.504], [7.174, 6.672, 15.941]]}, "run_times": ["melt and quench of 2 cells with the learned potential PET-MAD, 64 runs (162 atoms): 2,376 to 4,956 s each on 4 vCPUs (AMD EPYC, Intel Xeon).", "r²SCAN relaxation, 126 runs (162 atoms): 130 to 880 s each on 16 vCPUs (AMD EPYC, Intel Xeon).", "HSE06 single point, 4 runs (162 atoms): 788 to 1,684 s each on 16 vCPUs (Intel Xeon)."]}